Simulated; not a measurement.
{"formula": "ScMg2CBi", "space_group": "P4/mmm", "property": "band gap", "method": {"name": "HSE06, without phonons or spin–orbit coupling, but for the values that name the coupling", "program": "dft", "known_error": "In our tests HSE06 closed several narrow gaps, of up to 0.3 eV, and an optical one of 0.75 eV. A zero can also be false where the real crystal has a lower symmetry."}, "values": {"band_gap_eV": 0.0, "band_gap_with_spin_orbit_eV": 0.0}, "structure": {"cell": {"a": 4.448, "c": 4.622}, "sites": [["Sc", "1a", 0, 0, 0], ["Mg", "2e", 0, 0.5, 0.5], ["C", "1b", 0, 0, 0.5], ["Bi", "1c", 0.5, 0.5, 0]], "relaxed_in": "r²SCAN", "starting_structure": "a calculated one from the Alexandria database"}, "ground_state": {"method": "r²SCAN", "program": "dft", "energy_above_hull_meV_per_atom": 2, "band_gap_eV": 0.0, "band_gap_with_spin_orbit_eV": 0.0, "magnetic_order": "none"}, "notes_on_the_results": {"notes": ["When HSE06 is made self-consistent with spin–orbit coupling, there is still no gap."]}, "run_times": {"this_property": ["HSE06 single point with band energies (5 atoms, 216 k-points, bands at 4 k-points): 16 s on 16 vCPUs (AMD EPYC).", "r²SCAN+SOC single point with band energies (5 atoms, 288 k-points, with a search for the band edges over many further k-points): 6 s on 16 vCPUs (AMD EPYC).", "HSE06+SOC single point with band energies (5 atoms, 216 k-points, bands at 3 k-points): 83 s on 16 vCPUs (AMD EPYC).", "Together these used 28 vCPU-minutes."]}}